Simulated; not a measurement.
{"formula": "LaCuZnAs2", "space_group": "P3m1", "property": "orbital make-up of the electronic states", "method": {"name": "r²SCAN, with Löwdin's projections of the states", "program": "our DFT code", "known_error": "In our tests on 61 crystals, our DFT code and VASP agreed within 0.05 eV on a centre and 1 point on a share nine times in ten, but another choice of orbitals often changes a share by 10 to 60% of itself, and typically moves a centre by 0.1 eV, or by 0.3 for an early metal's d and 0.7 for a metal's p."}, "notes": ["Our DFT code projects the states on free atoms' orbitals, made orthogonal by Löwdin's method, and our own script averages over energy, so counts and shares are approximate.", "A shell's centre is the mean energy of the middle 80% of its filled states, over all its element's atoms, and its marks are the means around their 10% and 90% points. Its count includes its share of the bonds, so a formally empty shell has one too.", "In our tests against measurement (in arXiv:1505.05245 and arXiv:2007.11150), r²SCAN put the d states of Zn and Cd 1.6 to 3.2 eV too high.", "Energies are from the valence-band top, and states are counted down to −12 eV, or −17 for La 5d, Zn 3d, As 4s and As 4p. A shell may have gaps between its marks, so its centre is a mean and needn't be a level. Weight in a distant band can pull a mark far out, and the centre too.", "The shares of the highest filled and the lowest empty state are means over any states that are degenerate with them. Those within 0.3 eV can differ, since a flatter band nearby can outweigh that state.", "The rest of the states lies in shells that aren't named, such as most elements' outer s, or in no orbital, as between the atoms. Most metals' empty p shells aren't projected on, so their neighbours' counts and shares take in part of that weight.", "The d shell of La is wide enough to take in part of the neighbours' states, so its weight in the filled states can be too high.", "The f shell of La is empty in the free atom, so its count is mixed in from other states, and its weight in the filled states depends much on the projection.", "r²SCAN puts the empty f levels of La too low, so their share of the lowest empty states can be too high."], "caution": "The crystal's structure or ground state is in some doubt; see the notes after the results.", "structure": {"cell": {"a": 4.194, "c": 6.946}, "sites": [["La", "1a", 0, 0, 0], ["Cu", "1b", "1/3", "2/3", 0.3428], ["Zn", "1c", "2/3", "1/3", 0.6093], ["As", "1b", "1/3", "2/3", 0.7192], ["As", "1c", "2/3", "1/3", 0.2527]], "relaxed_in": "r²SCAN", "starting_structure": "a guess, made by putting other elements into another crystal's structure, and relaxing or resizing it with learned potentials"}, "values": {"filled_shells": {"La 5d": {"electrons_per_atom": 2.1, "centre_eV": null, "lower_mark_eV": null, "upper_mark_eV": -1.1}, "La 4f": {"electrons_per_atom": 0.2, "centre_eV": -1.91, "lower_mark_eV": -5.3, "upper_mark_eV": -0.5}, "Cu 3d": {"electrons_per_atom": 9.8, "centre_eV": -2.76, "lower_mark_eV": -3.7, "upper_mark_eV": -1.5}, "Zn 3d": {"electrons_per_atom": 10.0, "centre_eV": -7.78, "lower_mark_eV": -7.9, "upper_mark_eV": -7.6}, "As 4s": {"electrons_per_atom": 1.6, "centre_eV": -11.28, "lower_mark_eV": -11.9, "upper_mark_eV": -7.7}, "As 4p": {"electrons_per_atom": 4.2, "centre_eV": -3.14, "lower_mark_eV": -5.4, "upper_mark_eV": -1.1}}, "shares_within_0.3_eV_of_the_valence_band_top_percent": {"As 4p": 53, "Cu 3d": 22, "La 4f": 10, "La 5d": 10, "Zn 3d": 1, "the rest": 4}, "shares_within_0.3_eV_of_the_conduction_band_bottom_percent": {"La 5d": 65, "As 4p": 13, "Cu 3d": 6, "La 4f": 4, "As 4s": 1, "the rest": 11}, "shares_of_the_highest_filled_state_percent": {"As 4p": 58, "Cu 3d": 21, "La 4f": 14, "La 5d": 5, "Zn 3d": 1, "the rest": 2}, "shares_of_the_lowest_empty_state_percent": {"La 5d": 71, "As 4p": 8, "Cu 3d": 7, "La 4f": 3, "the rest": 11}}, "ground_state": {"method": "r²SCAN", "program": "our DFT code", "energy_above_hull_meV_per_atom": 2, "magnetic_order": "none"}, "notes_on_the_results": {"notes": ["Part of La 5d lies far down, among the s bands, which pull its lower mark down to −9.6 eV, and can pull its centre too, which comes out at −3.33 eV, so neither is given as a value.", "The remaining notes are on the crystal's structure and ground state.", "In r²SCAN, a gap as narrow as this crystal's is often half the real one, or less."]}, "run_times": {"this_property": ["Our DFT code, r²SCAN single point with density of states (5 atoms, 320 k-points, 1,800-point k-mesh for the density of states): 46 s on 4 vCPUs (AMD EPYC)."]}}